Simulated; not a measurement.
{"formula": "YbOSe", "space_group": "P4/nmm", "property": "relaxed structure and formation energy", "method": {"name": "r²SCAN", "program": "our DFT code", "known_error": "On oxides and halides in our tests, it missed measured formation enthalpies by 0.07 eV per atom and volumes by 1% on average. Its competing phases and elements may have used any of our builds. Put on one zero, their energies agreed within 0.13 meV per atom in nine of ten, but about one magnetic run in fifty ended in another state."}, "notes": ["A learned potential took the relaxation's first steps, and DFT finished it. No distortion of lower symmetry was looked for, except any that an order of spins or orbitals brings, so the crystal may be unstable against one.", "The values with spin–orbit coupling rest on a further run, with no atom moved and the spins started along c. All the others leave it out. In our tests on six compounds, our DFT code and VASP differed by 0.01 eV per atom on average in the coupling's effect on the formation energy.", "The hull is built from a list of measured and predicted phases of these elements, in the same method. Most of those were relaxed by a learned potential and then loosely by DFT, which in a few left the potential's cell as it was.", "The states at the Fermi level are averaged over about 0.1 eV.", "The formation energy is relative to fcc Yb, O₂ molecules and trigonal Se.", "Our list of phases has no other structure of this formula, so none was compared.", "r²SCAN binds trivalent Yb too weakly, by about 0.6 eV for each Yb atom beyond its usual error, and divalent YbCl₂ by 0.4, in our tests against measurement. It also puts Yb's filled 4f levels too high, which narrows the gap of a compound of divalent Yb or closes it.", "r²SCAN can give a metal moments that are too large, or that the real one lacks, and can choose the wrong order."], "caution": "Some of these results are doubtful; see the notes after them.", "values": {"formation_energy_eV_per_atom": -2.398, "energy_above_hull_meV_per_atom": 98, "cohesive_energy_eV_per_atom": 4.86, "band_gap_eV": 0.0, "states_at_fermi_level_per_eV_per_atom": 1.4, "unenhanced_sommerfeld_coefficient_mJ_per_K2_per_mol_of_atoms": 3.3, "density_g_per_cm3": 7.74, "volume_Å3_per_atom": 19.16, "magnetic_order": "ferromagnetic", "kind_of_order_is_decided_in_this_method": false, "net_moment_μB_per_formula_unit": 0.67, "formation_energy_with_spin_orbit_eV_per_atom": -2.429, "band_gap_with_spin_orbit_eV": 0.0, "states_at_fermi_level_with_spin_orbit_per_eV_per_atom": 1.34, "dimensions_of_bonding": 3, "is_polar": false, "nearest_neighbours_Å": {"Yb–O": 2.22, "Yb–Se": 2.81}, "neighbours": {"Yb": "4 O at 2.22 Å and 1 Se at 2.81 Å [distorted YbO₄Se square pyramid; 4 more Se at 3.73 Å]", "O": "4 Yb at 2.22 Å", "Se": "1 Yb at 2.81 Å and 4 Se at 2.88 Å"}, "shortest_distances_of_other_pairs_Å": {"Yb–Yb": 3.41}, "lowest_mixture_of_other_formulas": [{"formula": "Yb4O4Se3", "space_group": "Amm2", "share_of_atoms": 0.917, "formation_energy_eV_per_atom": -2.723, "structure_is_by_analogy": true}, {"formula": "Se", "share_of_atoms": 0.083}], "energy_above_that_mixture_meV_per_atom": 98}, "structure": {"origin_choice": 2, "cell": {"a": 4.027, "c": 7.089}, "sites": [["Yb", "2c", 0.25, 0.25, 0.1324], ["O", "2a", 0.75, 0.25, 0], ["Se", "2c", 0.25, 0.25, 0.5288]], "relaxed_in": "r²SCAN", "before_relaxation": {"source": "a calculated one from the Alexandria database", "space_group": "P4/nmm", "origin_choice": 2, "cell": {"a": 4.062, "c": 7.412}, "sites": [["Yb", "2c", 0.25, 0.25, 0.1276], ["O", "2a", 0.75, 0.25, 0], ["Se", "2c", 0.25, 0.25, 0.5228]]}}, "notes_on_the_results": {"notes": ["Through its 4 O and 1 Se, Yb shares edges with 4 Yb, and corners with 4 Yb (Yb–O–Yb 130°).", "The strongest bonds, judged by their lengths, form layers, but the longer bonds between those, of which the shortest is Yb–Se at 3.73 Å, add up to enough for the network to count as three-dimensional.", "The magnetic order is undecided, since the lowest states are too close to rank with confidence.", "With an open 4f shell on Yb, the crystal may really have a gap: in our tests r²SCAN left none in NaYbS₂, to which HSE06 gave 2.2 eV."]}, "run_times": {"relaxation_and_ground_state": ["The learned potential PET-MAD, first guess at the structure, which DFT may not use (6 atoms): 12 s on 4 vCPUs (AMD EPYC).", "Our DFT code, r²SCAN single point, 6 runs: from 5 s (6 atoms, 294 k-points, light settings) to 16 s (6 atoms, 432 k-points, spin-polarised, light settings) on 4 vCPUs (AMD EPYC), summing to 66 s.", "Our DFT code, r²SCAN relaxation, 2 runs (spin-polarised): 9 s (6 atoms, 294 k-points, 7 steps) and 26 s (12 atoms, 392 k-points, 5 steps) on 16 vCPUs (Intel Xeon).", "Our DFT code, r²SCAN single point, 9 runs (spin-polarised, light settings): from 4 s (6 atoms, 100 k-points) to 12 s (12 atoms, 144 k-points) on 4 vCPUs (AMD EPYC), summing to 67 s.", "Our DFT code, r²SCAN single point, 3 runs (spin-polarised, light settings): from 11 s (12 atoms, 144 k-points) to 70 s (24 atoms, 108 k-points) on 16 vCPUs (Intel Xeon), summing to 94 s.", "Our DFT code, r²SCAN relaxation, 2 runs (6 atoms, spin-polarised): 58 s (784 k-points, 5 steps) and 88 s (720 k-points, 6 steps) on 16 vCPUs.", "Our DFT code, r²SCAN single point with band energies (6 atoms, 784 k-points, bands at 175 k-points, spin-polarised): 24 s on 16 vCPUs (Intel Xeon).", "Our DFT code, r²SCAN single point with density of states (6 atoms, 144 k-points, 1,152-point k-mesh for the density of states, spin-polarised): 19 s on 4 vCPUs (AMD EPYC).", "Our DFT code, r²SCAN+SOC single point with density of states (6 atoms, 144 k-points, 1,152-point k-mesh for the density of states): 11 s on 16 vCPUs (AMD EPYC).", "Together these used 94 vCPU-minutes."]}}